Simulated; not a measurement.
{"formula": "Ag3P11", "space_group": "Cm", "property": "elastic stiffness", "method": {"name": "r²SCAN, from the stresses under strains of about 1% with the atoms relaxed, at 0 K", "program": "dft", "known_error": "In our tests of r²SCAN on semiconductors and insulators without moments, the bulk modulus was typically 6% from the measured one (167 crystals), and the shear modulus 4%, mostly too high (57)."}, "notes": ["The constants are the independent ones, in Voigt's notation, with x along a and y in the plane of a and b.", "The first three moduli are a polycrystal's, as Hill's means of Reuss's and Voigt's bounds, and they give the sound speeds and the Debye temperature. The hydrostatic bulk modulus is a single crystal's, in the limit of zero pressure. The minimum conductivity is Cahill's estimate of what vibrations alone would carry in the same solid fully disordered, at high temperature, and isn't the crystal's.", "An elastically stable crystal can still have unstable vibrations."], "structure": {"cell": {"a": 13.049, "b": 7.587, "c": 6.637, "beta": 118.92}, "sites": [["Ag", "2a", 0, 0, 0], ["Ag", "2a", 0.2921, 0, 0.0269], ["Ag", "2a", 0.589, 0, 0.7982], ["P", "2a", 0.0832, 0, 0.7245], ["P", "2a", 0.4917, 0, 0.0485], ["P", "2a", 0.8104, 0, 0.0399], ["P", "4b", 0.0209, 0.2443, 0.5272], ["P", "4b", 0.0802, 0.2713, 0.2622], ["P", "4b", 0.2627, 0.3507, 0.498], ["P", "4b", 0.3333, 0.2775, 0.2676]], "relaxed_in": "r²SCAN", "starting_structure": "a measured one from the Crystallography Open Database"}, "values": {"bulk_modulus_GPa": 59.1, "shear_modulus_GPa": 36.3, "young_modulus_GPa": 90.5, "poisson_ratio": 0.24, "elastically_stable": true, "elastic_constants_GPa": {"C11": 158, "C12": 22.2, "C13": 34.2, "C22": 106, "C23": 39.1, "C33": 85.4, "C44": 38.0, "C55": 32.2, "C66": 33.3, "C15": 4.1, "C25": -0.6, "C35": 0.0, "C46": 0.6}, "density_g_per_cm3": 3.84, "hydrostatic_bulk_modulus_GPa": 58.1, "bulk_modulus_bounds_GPa": [58.1, 60.1], "shear_modulus_bounds_GPa": [35.0, 37.6], "universal_anisotropy_index": 0.4, "bulk_over_shear_modulus": 1.63, "young_moduli_along_x_y_z_GPa": [143, 87.8, 66.6], "linear_compressibilities_along_x_y_z_per_TPa": [3.9, 5.86, 7.47], "longitudinal_sound_speed_km_per_s": 5.29, "transverse_sound_speed_km_per_s": 3.08, "mean_sound_speed_km_per_s": 3.41, "debye_temperature_K": 371, "minimum_lattice_thermal_conductivity_W_per_m_K": 0.85}, "measured": ["Measured: density 3.88 g/cm³ (monoclinic, X-ray density, X-ray diffraction)."], "ground_state": {"method": "r²SCAN", "program": "dft", "energy_above_hull_meV_per_atom": 0, "magnetic_order": "none"}, "notes_on_the_results": {"notes": ["The remaining notes are on the crystal's structure and ground state.", "At its size, the gap in r²SCAN is typically 20 to 40% too narrow, by our tests, and can be under half the real one."]}, "run_times": {"this_property": ["r²SCAN relaxation in a fixed cell for the elastic constants, 9 runs (14 atoms, 168 k-points): from 17 s (2 steps) to 63 s (6 steps) on 16 vCPUs (AMD EPYC), summing to 6.4 min.", "r²SCAN single point for the elastic constants (14 atoms, 168 k-points): 9 s on 16 vCPUs (AMD EPYC).", "Together these used 1.7 vCPU-hours."]}}